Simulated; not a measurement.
{"material": "amorphous Tb₀.₉Hf₀.₁O₁.₅₅ on Ga₂AsP", "family": "amorphous insulators on silicon, germanium and other cubic channels", "design": {"channel": "Ga2AsP", "host": "Tb", "guest": "Hf", "share": 0.1, "nitrogen": 0}, "what": "one cell of amorphous Tb₀.₉Hf₀.₁O₁.₅₅", "formula": "Hf4Tb34O59", "method": "Quenched from the melt with the learned potential PET-MAD, which also gave the vibrations, and relaxed with its cell in r²SCAN (our DFT code). The gap with vibrations is from one snapshot, so its difference from the gap at rest is noisy. A gap is at Γ. It passes over one filled level for every 20 anions, and up to as many empty ones that are spread over fewer than ten atoms. The optical permittivity is from r²SCAN in VASP.", "check_against_measurements": {"summary": "This method failed its check, against internal photoemission from one group on 12 channels and photoemission from seven groups on silicon. Between channels, a change in the insulator's conduction edge over the channel's valence edge was 0.68 eV off (root mean square), where 0.5 was allowed and predicting no change gives 0.70. A change of insulator was 0.69 eV off for electrons, against 0.64, and 0.87 for holes, against 0.92. Without silica, both were about twice as far off as predicting no change. Against internal photoemission, the conduction edges of insulators other than silica lay 0.5 eV too low on silicon, on average, and 0.5 eV too high on germanium. Barriers for holes were 0.7 eV too high on average, and Al₂O₃'s and HfO₂'s on silicon 0.9 to 2.3 eV too high. Nine of the alloy channels weren't compared, SiGe among them. The channel's gap, which the barrier for electrons subtracts, is unchecked, as are the density, the permittivity and the bonds.", "properties": {}}, "known_limit": "Where our DFT code holds a lanthanide's 4f shell in the core, it uses pslibrary's PAW files with an added f projector. That projector was set by agreement with VASP, so a repeat in VASP isn't wholly independent.", "caveats": ["The learned potential treated Tb as Y. DFT has Tb with its 4f shell in the core, so the edges leave out any 4f levels.", "By our own rule, a cell is partly crystallised if its cations' strongest Bragg peak is over half a perfect crystal's. Glassy ones have 0.15 to 0.4 of it, and some lie between.", "The hybrid's gaps of these glasses can miss those of real films by about 2 eV either way. Silica's is 9.9 eV against a measured 8.9 (Afanas'ev and Stesmans, 2000)."], "quench_ps": 13.8, "partly_crystallised": false, "density_g_cm3": 8.059, "optical_permittivity_zz": 3.902, "gap_ev": {"r2scan": 4.068, "hse06": 5.051, "dielectric_dependent_pbe0": 5.841, "dielectric_dependent_pbe0_with_vibrations": 5.614}, "cations": {"Hf": {"anions_around": 5.5, "median_bond_angstrom": 2.072}, "Tb": {"anions_around": 6.294, "median_bond_angstrom": 2.308}}, "largest_force_left_ev_angstrom": 0.033, "structure_from_learned_potential": {"lattice_angstrom": [[11.316, 0.0, 0.0], [0.0, 11.316, 0.0], [0.0, 0.0, 11.316]], "sites_fractional": [["O", 0.0176, 0.3372, 0.1417], ["Tb", 0.6871, 0.9846, 0.989], ["Hf", 0.1745, 0.6113, 0.9475], ["Hf", 0.4076, 0.6836, 0.1866], ["O", 0.6597, 0.784, 0.6077], ["O", 0.1538, 0.3164, 0.3885], ["O", 0.3439, 0.0593, 0.1961], ["Tb", 0.347, 0.1454, 0.557], ["O", 0.7784, 0.7561, 0.3281], ["Tb", 0.8988, 0.1904, 0.1821], ["O", 0.7976, 0.2659, 0.3324], ["Tb", 0.4491, 0.4779, 0.3749], ["Tb", 0.1536, 0.4464, 0.2421], ["O", 0.3093, 0.1857, 0.9461], ["O", 0.5291, 0.6313, 0.8126], ["O", 0.0194, 0.5942, 0.8623], ["O", 0.4863, 0.2246, 0.7273], ["Tb", 0.8094, 0.9263, 0.6696], ["O", 0.3228, 0.543, 0.2449], ["O", 0.8234, 0.5702, 0.5964], ["O", 0.8667, 0.2267, 0.6313], ["Hf", 0.7226, 0.4006, 0.2398], ["O", 0.869, 0.7595, 0.7535], ["Tb", 0.513, 0.9168, 0.6225], ["O", 0.7021, 0.7904, 0.9683], ["Tb", 0.9434, 0.6564, 0.2667], ["Tb", 0.2254, 0.9141, 0.0729], ["O", 0.0296, 0.4295, 0.6191], ["O", 0.879, 0.7878, 0.1312], ["Tb", 0.2119, 0.872, 0.7359], ["O", 0.5517, 0.3648, 0.2424], ["O", 0.4961, 0.0374, 0.4626], ["O", 0.0063, 0.2238, 0.89], ["O", 0.2245, 0.2563, 0.6725], ["Tb", 0.6844, 0.7165, 0.152], ["Tb", 0.1804, 0.1466, 0.2884], ["Tb", 0.4302, 0.0683, 0.8581], ["O", 0.2493, 0.6792, 0.7972], ["O", 0.5512, 0.5394, 0.548], ["Tb", 0.9801, 0.0294, 0.9287], ["O", 0.5556, 0.9215, 0.8235], ["O", 0.7926, 0.5481, 0.1482], ["O", 0.6756, 0.0096, 0.2781], ["Tb", 0.8625, 0.9264, 0.2712], ["Tb", 0.3403, 0.3419, 0.8352], ["Tb", 0.4831, 0.7766, 0.9339], ["Tb", 0.6883, 0.6545, 0.4562], ["O", 0.2086, 0.0576, 0.4563], ["O", 0.2902, 0.7147, 0.05], ["Tb", 0.4765, 0.9571, 0.2819], ["O", 0.3467, 0.011, 0.6918], ["O", 0.7863, 0.5027, 0.3735], ["O", 0.0847, 0.5759, 0.3723], ["O", 0.0417, 0.0129, 0.7032], ["O", 0.0358, 0.8247, 0.3429], ["Tb", 0.6062, 0.4851, 0.9467], ["Tb", 0.441, 0.2377, 0.1118], ["Tb", 0.0404, 0.2145, 0.7042], ["O", 0.5162, 0.8391, 0.1284], ["O", 0.665, 0.292, 0.5436], ["O", 0.7883, 0.5619, 0.9058], ["O", 0.5295, 0.6197, 0.0622], ["O", 0.3041, 0.5709, 0.4925], ["Tb", 0.2066, 0.7258, 0.4266], ["Tb", 0.1505, 0.2548, 0.0191], ["Tb", 0.2096, 0.4085, 0.5446], ["Tb", 0.9129, 0.4575, 0.0134], ["O", 0.4702, 0.3647, 0.9727], ["O", 0.0493, 0.5857, 0.0977], ["O", 0.8477, 0.975, 0.4844], ["O", 0.2067, 0.4406, 0.9438], ["O", 0.1055, 0.0762, 0.0837], ["O", 0.9938, 0.08, 0.3136], ["O", 0.3715, 0.4486, 0.6882], ["O", 0.7763, 0.3263, 0.0843], ["O", 0.6498, 0.4069, 0.7626], ["Tb", 0.7103, 0.2028, 0.738], ["Tb", 0.695, 0.1123, 0.4467], ["Hf", 0.5316, 0.375, 0.6258], ["Tb", 0.3959, 0.6324, 0.6608], ["O", 0.5482, 0.6422, 0.3063], ["O", 0.2634, 0.293, 0.1746], ["O", 0.3523, 0.8019, 0.5897], ["O", 0.6658, 0.0505, 0.6318], ["O", 0.8017, 0.0421, 0.8371], ["O", 0.3305, 0.8098, 0.2888], ["Tb", 0.711, 0.635, 0.7395], ["Tb", 0.9011, 0.7357, 0.9473], ["O", 0.8532, 0.0328, 0.0815], ["Tb", 0.0422, 0.9632, 0.486], ["O", 0.0971, 0.7822, 0.5892], ["Tb", 0.9984, 0.6258, 0.6694], ["Tb", 0.8534, 0.3881, 0.5196], ["O", 0.4097, 0.324, 0.4902], ["O", 0.0737, 0.8537, 0.94], ["O", 0.5502, 0.111, 0.0092], ["O", 0.3239, 0.9125, 0.9151]]}, "structure_after_r2scan": {"lattice_angstrom": [[11.279, -0.161, -0.06], [-0.161, 11.495, -0.34], [-0.06, -0.34, 11.235]], "sites_fractional": [["O", 0.0192, 0.3747, 0.1603], ["Tb", 0.6864, 0.976, 0.9867], ["Hf", 0.187, 0.614, 0.9288], ["Hf", 0.4017, 0.6847, 0.1878], ["O", 0.6025, 0.7402, 0.6009], ["O", 0.1326, 0.3107, 0.4094], ["O", 0.3399, 0.0639, 0.1902], ["Tb", 0.3468, 0.1318, 0.5684], ["O", 0.7763, 0.7485, 0.3283], ["Tb", 0.9184, 0.1956, 0.192], ["O", 0.8054, 0.2672, 0.3397], ["Tb", 0.4247, 0.4565, 0.3536], ["Tb", 0.1382, 0.4521, 0.2968], ["O", 0.3101, 0.1998, 0.9572], ["O", 0.5423, 0.619, 0.812], ["O", 0.0772, 0.6689, 0.8056], ["O", 0.4811, 0.2064, 0.7201], ["Tb", 0.8505, 0.9603, 0.6792], ["O", 0.2895, 0.5725, 0.2585], ["O", 0.8067, 0.5709, 0.5919], ["O", 0.8574, 0.2248, 0.6412], ["Hf", 0.7248, 0.3894, 0.2335], ["O", 0.8745, 0.784, 0.7412], ["Tb", 0.5143, 0.9102, 0.6232], ["O", 0.7052, 0.776, 0.9535], ["Tb", 0.9341, 0.657, 0.2682], ["Tb", 0.2173, 0.911, 0.0876], ["O", 0.0224, 0.4289, 0.628], ["O", 0.8715, 0.7745, 0.1284], ["Tb", 0.2188, 0.8418, 0.7369], ["O", 0.5559, 0.349, 0.2504], ["O", 0.5004, 0.0296, 0.4677], ["O", 0.999, 0.27, 0.914], ["O", 0.224, 0.2488, 0.6868], ["Tb", 0.6779, 0.7124, 0.1433], ["Tb", 0.1902, 0.1562, 0.293], ["Tb", 0.4156, 0.0575, 0.8674], ["O", 0.3106, 0.6871, 0.8096], ["O", 0.5459, 0.5042, 0.5146], ["Tb", 0.9838, 0.0552, 0.9411], ["O", 0.5458, 0.9136, 0.8257], ["O", 0.7511, 0.5286, 0.1191], ["O", 0.6775, 0.9981, 0.2782], ["Tb", 0.863, 0.9259, 0.2629], ["Tb", 0.3674, 0.3383, 0.8371], ["Tb", 0.4662, 0.7642, 0.928], ["Tb", 0.6785, 0.6372, 0.4463], ["O", 0.2209, 0.0503, 0.4424], ["O", 0.2788, 0.7201, 0.0531], ["Tb", 0.4746, 0.9637, 0.2773], ["O", 0.3407, 0.991, 0.6926], ["O", 0.8014, 0.5024, 0.3574], ["O", 0.0551, 0.5914, 0.4127], ["O", 0.0257, 0.0433, 0.7331], ["O", 0.0426, 0.8188, 0.324], ["Tb", 0.6181, 0.4954, 0.9404], ["Tb", 0.4484, 0.2346, 0.1132], ["Tb", 0.0309, 0.2401, 0.7239], ["O", 0.5162, 0.8323, 0.1285], ["O", 0.6624, 0.2748, 0.5406], ["O", 0.8165, 0.5562, 0.8807], ["O", 0.5086, 0.617, 0.0528], ["O", 0.293, 0.5515, 0.4894], ["Tb", 0.2219, 0.7219, 0.4277], ["Tb", 0.1639, 0.2977, 0.0365], ["Tb", 0.2138, 0.3982, 0.5722], ["Tb", 0.9066, 0.4387, 0.0012], ["O", 0.4963, 0.3589, 0.9822], ["O", 0.0352, 0.5974, 0.0359], ["O", 0.8595, 0.976, 0.4805], ["O", 0.2204, 0.447, 0.9197], ["O", 0.098, 0.1286, 0.0986], ["O", 0.0053, 0.0706, 0.3118], ["O", 0.3813, 0.4456, 0.6873], ["O", 0.7897, 0.3038, 0.0901], ["O", 0.6326, 0.3892, 0.7612], ["Tb", 0.6946, 0.1989, 0.7461], ["Tb", 0.7026, 0.0987, 0.453], ["Hf", 0.5285, 0.362, 0.609], ["Tb", 0.4259, 0.626, 0.6444], ["O", 0.5345, 0.6269, 0.2987], ["O", 0.2808, 0.3235, 0.2067], ["O", 0.3434, 0.7826, 0.5835], ["O", 0.675, 0.0336, 0.6353], ["O", 0.7967, 0.0597, 0.8517], ["O", 0.3356, 0.8187, 0.2911], ["Tb", 0.718, 0.6665, 0.7481], ["Tb", 0.9232, 0.7356, 0.942], ["O", 0.8547, 0.0319, 0.0911], ["Tb", 0.055, 0.9574, 0.4677], ["O", 0.0978, 0.7988, 0.577], ["Tb", 0.9927, 0.6343, 0.6261], ["Tb", 0.8434, 0.3806, 0.521], ["O", 0.3925, 0.3055, 0.4848], ["O", 0.0612, 0.8858, 0.9679], ["O", 0.5475, 0.0983, 0.0152], ["O", 0.3114, 0.9125, 0.9265]]}, "run_times": ["r²SCAN and HSE06 on the channel's crystal in our DFT code (8 atoms): 49 s on 16 vCPUs (AMD EPYC).", "melt, quench and vibrations of the glass with PET-MAD, 6 runs (97 atoms): 772 to 885 s each on 4 vCPUs (Intel Xeon).", "r²SCAN relaxation of the glass in our DFT code, 6 runs (97 atoms): 144 to 736 s each on 16 vCPUs (AMD EPYC, Intel Xeon).", "levels of the glass in our DFT code, once with HSE06 and twice with dielectric-dependent PBE0, 6 runs (97 atoms): 218 to 543 s each on 16 vCPUs (AMD EPYC, Intel Xeon).", "melt and quench of the insulator on the channel with PET-MAD, 10 runs (220 atoms): 652 to 1,135 s each on 16 vCPUs (AMD EPYC, Intel Xeon).", "r²SCAN relaxation of the stack in our DFT code, 10 runs (220 atoms): 231 to 627 s each on 16 vCPUs (AMD EPYC, Intel Xeon)."]}